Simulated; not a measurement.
{"formula": "Cu2CoO3", "space_group": "Pmmn", "property": "band gap and magnetic moments under pressure", "method": {"name": "r²SCAN+U (U = 2.3 eV on Co), from cells of slightly less and more volume with the shape and atoms relaxed, at 0 K", "program": "dft", "known_error": "In our tests of r²SCAN on nine mostly stiff crystals without moments, the gap's dE/d ln V was on average 1.0 eV from the measured one and its dE/dP 7 meV per GPa, though a soft crystal's error per GPa can be many times that, and those tests say nothing of a magnet's slopes."}, "notes": ["The remaining notes are on the crystal's structure and ground state.", "r²SCAN binds monovalent Cu in oxides too weakly against divalent Cu and the metal, by about 0.1 eV for each Cu atom in our test against measurement. So it makes Cu₂O unstable against CuO and Cu, though the real one is stable.", "A non-collinear magnetic order, of which none was calculated, may be lower.", "r²SCAN+U can choose the wrong magnetic order, or give one to a crystal that really has none."], "caution": "Some of these results are doubtful; see the notes after them.", "values": {"gap_slope_with_pressure_meV_per_GPa": 2.7, "gap_slope_with_log_volume_eV": -0.27, "least_direct_gap_slope_with_log_volume_eV": 0.33, "log_moment_slope_with_log_volume": 0.16, "hydrostatic_bulk_modulus_GPa": 98.3}, "structure": {"origin_choice": 2, "cell": {"a": 3.939, "b": 9.548, "c": 3.236}, "sites": [["Cu", "4e", 0.25, 0.5845, 0.1773], ["Co", "2a", 0.25, 0.25, 0.3353], ["O", "2b", 0.25, 0.75, 0.5088], ["O", "4e", 0.25, 0.0922, 0.8829]], "relaxed_in": "r²SCAN+U (U = 2.3 eV on Co)", "starting_structure": "a measured one from the Crystallography Open Database"}, "ground_state": {"method": "r²SCAN+U", "program": "dft", "energy_above_hull_meV_per_atom": 43, "band_gap_eV": 1.17, "magnetic_order": "antiferromagnetic"}, "notes_on_the_results": {"notes": ["With 2% less and more volume (steps of 0.02 in ln V), and the shape and atoms relaxed, in the same magnetic order, the pressure changes by +2.09 and −1.84 GPa, which is a bulk modulus of 98.3 GPa. Each 1% of volume changes a by −0.03%, b by 0.38% and c by 0.65%.", "The r²SCAN+U gap changes by +5 meV when squeezed and by −6 meV when stretched, so dE/d ln V is −0.27 eV and dE/dP is 2.7 meV per GPa.", "The least direct gap changes by −7 meV when squeezed and by +6 meV when stretched, so its dE/d ln V is 0.33 eV and its dE/dP is −3.3 meV per GPa.", "The integral of the spin density's size, which is 0.71 μB per atom, changes by −0.31% when squeezed and by +0.33% when stretched, so d ln m/d ln V is 0.16.", "A slope of under 1 eV in the volume is within the method's error, so even its sign is unsure.", "The remaining notes are on the crystal's structure and ground state.", "The crystal has moments on Cu, which has no U, and in our tests on such compounds the gap in r²SCAN+U was typically a third of HSE06's."]}, "run_times": {"this_property": ["r²SCAN+U relaxation in a fixed cell, 9 runs (24 atoms, 144 k-points, spin-polarised): from 21 s (1 step) to 48 s (4 steps) on 16 vCPUs (AMD EPYC), summing to 5.0 min.", "r²SCAN+U single point with band energies, 3 runs (24 atoms, 144 k-points, bands at 56 k-points, spin-polarised): 24 to 26 s each on 16 vCPUs (AMD EPYC), summing to 75 s.", "Together these used 99 vCPU-minutes."]}}